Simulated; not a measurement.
{"formula": "KFe3(SeO4)2(OH)6", "space_group": "R-3m", "property": "a calculation that gave no result", "of": {"calculation": "magnetocrystalline anisotropy", "settings": {"functional": "r2SCAN", "self-consistent": false}}, "method": {"name": "magnetocrystalline anisotropy, for the crystal as relaxed in r²SCAN+U (U = 2.5 eV on Fe)", "program": "dft"}, "notes": ["The remaining notes are on the crystal's structure and ground state.", "In our tests on oxides, the gap in r²SCAN with a U missed measured ones by 0.5 eV on average, and was about as often too wide as too narrow.", "r²SCAN+U can choose the wrong magnetic order, or give one to a crystal that really has none."], "caution": "The crystal's structure or ground state is in some doubt; see the notes after the results.", "structure": {"cell": {"a": 7.427, "c": 17.516}, "sites": [["K", "3a", 0, 0, 0], ["Fe", "9d", 0.5, 0, 0.5], ["H", "18h", 0.1383, 0.8617, 0.55], ["Se", "6c", 0, 0, 0.312], ["O", "6c", 0, 0, 0.4052], ["O", "18h", 0.121, 0.879, 0.7199], ["O", "18h", 0.1258, 0.8742, 0.1393]], "relaxed_in": "r²SCAN+U (U = 2.5 eV on Fe)", "starting_structure": "a measured one from the Crystallography Open Database"}, "ground_state": {"method": "r²SCAN+U", "program": "dft", "energy_above_hull_meV_per_atom": 0, "magnetic_order": "ferrimagnetic", "kind_of_order_is_decided_in_this_method": false}, "notes_on_the_results": {"notes": ["The anisotropy is not settled, since the spins' response to spin–orbit coupling comes out unstable. An unstable response may be the method's fault, or the calculated collinear order may be no minimum.", "The remaining notes are on the crystal's structure and ground state.", "The magnetic order is undecided, since the lowest states are too close to rank with confidence.", "The gap depends on the order: in r²SCAN+U and on the same k-points, another state, with opposed spins and no net moment, has a gap that is 0.34 eV wider.", "A non-collinear magnetic order, of which none was calculated, is likely to be lower.", "In its magnetic order, a distortion shifts atoms by up to 0.01 Å, which is averaged out in the structure that is given."]}, "run_times": {"this_calculation": ["r²SCAN single point with force-theorem magnetic anisotropy, stopped by an error, 3 runs (26 atoms, 36 k-points, spin-polarised): 42 to 80 s each on 16 vCPUs (AMD EPYC), summing to 3.2 min."]}}